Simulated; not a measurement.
{"formula": "Pd4Cu3Sb2", "space_group": "C2/m", "property": "orbital make-up of the electronic states", "method": {"name": "r²SCAN, with Löwdin's projections of the states", "program": "our DFT code", "known_error": "In our tests on 61 crystals, our DFT code and VASP agreed within 0.05 eV on a centre and 1 point on a share nine times in ten, but another choice of orbitals often changes a share by 10 to 60% of itself, and typically moves a centre by 0.1 eV, or by 0.3 for an early metal's d and 0.7 for a metal's p."}, "notes": ["Our DFT code projects the states on free atoms' orbitals, made orthogonal by Löwdin's method, and our own script averages over energy, so counts and shares are approximate.", "A shell's centre is the mean energy of the middle 80% of its filled states, over all its element's atoms, and its marks are the means around their 10% and 90% points. Its count includes its share of the bonds, so a formally empty shell has one too.", "Energies are from the Fermi level, and states are counted down to −12 eV, or −17 for Sb 5s and Sb 5p. A shell may have gaps between its marks, so its centre is a mean and needn't be a level. Weight in a distant band can pull a mark far out, and the centre too.", "Densities of states are of both spins, and are converged to about 5%, except beside narrow peaks and in dips. Those at the Fermi level are averaged over about 0.1 eV, so beside a steep edge they take in its tail.", "The rest of the states lies in shells that aren't named, such as most elements' outer s, or in no orbital, as between the atoms. Most metals' empty p shells aren't projected on, so their neighbours' counts and shares take in part of that weight.", "These states are calculated without spin–orbit coupling, which would split Sb 5p."], "structure": {"cell": {"a": 8.526, "b": 4.031, "c": 8.279, "beta": 105.85}, "sites": [["Pd", "4i", 0.015, 0, 0.3331], ["Pd", "4i", 0.3436, 0, 0.1025], ["Cu", "2a", 0, 0, 0], ["Cu", "4i", 0.347, 0, 0.4489], ["Sb", "4i", 0.3147, 0, 0.7642]], "relaxed_in": "r²SCAN", "starting_structure": "a calculated one from the Alexandria database"}, "values": {"filled_shells": {"Pd 4d": {"electrons_per_atom": 9.4, "centre_eV": -3.29, "lower_mark_eV": -5.3, "upper_mark_eV": -1.5}, "Cu 3d": {"electrons_per_atom": 9.8, "centre_eV": -2.82, "lower_mark_eV": -4.3, "upper_mark_eV": -1.7}, "Sb 5s": {"electrons_per_atom": 1.6, "centre_eV": -10.24, "lower_mark_eV": -11.7, "upper_mark_eV": -2.2}, "Sb 5p": {"electrons_per_atom": 3.5, "centre_eV": -4.66, "lower_mark_eV": -6.8, "upper_mark_eV": -0.8}}, "states_at_the_fermi_level_per_eV_per_atom": 0.39, "mean_states_per_eV_per_atom_in_ranges_from_the_fermi_level": {"−1.5 to 0 eV": 0.54, "−0.3 to 0 eV": 0.39, "0 to 0.3 eV": 0.38, "0 to 1.5 eV": 0.3}, "shares_at_the_fermi_level_percent": {"Pd 4d": 35, "Sb 5p": 31, "Cu 3d": 11, "Sb 5s": 6, "the rest": 17}, "states_at_the_fermi_level_per_eV_per_atom_of_its_element": {"Pd 4d": 0.31, "Cu 3d": 0.13, "Sb 5s": 0.098, "Sb 5p": 0.54}}, "ground_state": {"method": "r²SCAN", "program": "our DFT code", "energy_above_hull_meV_per_atom": 64, "magnetic_order": "none"}, "notes_on_the_results": {"notes": ["Within 1.5 eV of the Fermi level the density of states, per eV and atom and averaged over about 0.1 eV, is highest (1.10) at the lower end of that range. Within 1.5 eV of the Fermi level it is lowest (0.23) at +0.95 eV."]}, "run_times": {"this_property": ["Our DFT code, r²SCAN single point with density of states (9 atoms, 500 k-points, 2,916-point k-mesh for the density of states): 54 s on 16 vCPUs (AMD EPYC)."]}}